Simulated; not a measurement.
{"formula": "SrAuSi3", "space_group": "I4mm", "property": "relaxed structure and ground state", "method": {"name": "MS2", "program": "VASP 6.6.1", "in_general": "The crystal is relaxed with density functional theory in VASP, a plane-wave PAW code, using MS2, a meta-GGA functional, with spin. DFT starts from a learned potential's guess (PET-MAD or PET-OMat) where that lies near the starting structure, and from the starting structure too where the guess goes far. A few collinear magnetic orders are tried wherever a moment survives, and the relaxation keeps the starting symmetry unless such an order lowers it. All this is at 0 K, for perfectly ordered crystals, without zero-point energy, spin–orbit coupling, a Hubbard U or long-range dispersion forces. VASP gives the energies, forces and stresses, and our own optimiser moves the atoms and the cell, with the stress corrected for the finite cutoff. In our tests, runs on one structure settled in states up to 0.17 eV per atom apart, and volumes were up to 8% too small."}, "structure": {"cell": {"a": 4.414, "c": 9.801}, "sites": [["Sr", "2a", 0, 0, 0], ["Au", "2a", 0, 0, 0.3652], ["Si", "2a", 0, 0, 0.6224], ["Si", "4b", 0, 0.5, 0.243]], "relaxed_in": "MS2", "starting_structure": "a calculated one from the Materials Project", "before_relaxation": {"space_group": "I4mm", "cell": {"a": 4.428, "c": 9.91}, "sites": [["Sr", "2a", 0, 0, 0], ["Au", "2a", 0, 0, 0.3658], ["Si", "2a", 0, 0, 0.6205], ["Si", "4b", 0, 0.5, 0.2432]]}}, "values": {"volume_Å3_per_atom": 19.1, "density_g_per_cm3": 6.41, "formation_energy_eV_per_atom": -0.251, "band_gap_eV": 0.0, "magnetic_order": "none"}, "notes_on_the_results": {"notes": ["Relaxed SrAuSi₃: space group I4mm, 5 atoms in the primitive cell, 19.10 Å³ per atom, 6.41 g/cm³", "Neighbours: Sr has 12 Si (4 at 3.25, 4 at 3.34 and 4 at 3.35 Å) and 4 Au at 3.39 Å [1 more Si at 3.70 Å]. Au has 5 Si (4 at 2.51 and 1 at 2.52 Å) and 4 Sr at 3.39 Å. Si1 has 4 Si at 2.50 Å, 1 Au at 2.52 Å and 4 Sr at 3.34 Å [1 more Sr at 3.70 Å]. Si2 has 2 Si at 2.50 Å, 2 Au at 2.51 Å and 4 Sr (2 at 3.25 and 2 at 3.35 Å) [4 more Si at 3.12 Å].", "Formation energy: −0.251 eV per atom, from fcc Sr (space group Fm-3m), fcc Au (space group Fm-3m) and Si (space group Fd-3m).", "Magnetism: no moments survive from a start with parallel spins.", "Band gap (MS2): none, so it is a metal. The density of states at the Fermi level, averaged over about 0.1 eV, is 0.24 per eV per atom."]}, "run_times": {"this_calculation": ["VASP, MS2 single point, 2 runs (5 atoms): 1.7 min (75 k-points, spin-polarised, light settings) and 2.1 min (512 k-points) on 4 vCPUs (Intel Xeon).", "The learned potential PET-OMat, finite-difference Hessian to precondition DFT's relaxation, 2 runs (5 atoms): 8 to 11 s each on 4 vCPUs (AMD EPYC).", "VASP, MS2 relaxation, 2 runs (5 atoms): 2.8 min (200 k-points, 3 steps) and 3.6 min (512 k-points, 4 steps) on 4 vCPUs.", "VASP, MS2 single point with band energies (5 atoms, 512 k-points, bands at 114 k-points): 5.0 min on 4 vCPUs (Intel Xeon).", "Together these used 63 vCPU-minutes."]}}